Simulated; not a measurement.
{"formula": "CsNO3", "space_group": "P3_1", "property": "surface energy and band edges", "of": {"face": "(1 0 -1 1)", "terminations": ["half a plane of Cs, with O at 0.11 Å and O at 0.21 Å beneath it as cut", "half a plane of Cs, with CsO at 0.20 Å beneath it as cut"]}, "method": {"name": "r²SCAN on a slab", "program": "dft"}, "notes": ["The cut leaves half of one plane on each side, and a face that ends in a whole plane can have very different values.", "The cut breaks 24.9 Cs–O (3.13 to 3.57 Å) bonds per nm², for the two new faces together.", "The slab's two sides differ, so its energy and stress are their means, and any pair of numbers is in the order of the terminations.", "The slab is bare and stoichiometric. A learned potential (PET-OMat) chose its cut.", "The remaining notes are on the crystal's structure and ground state.", "The gap in r²SCAN is typically 20 to 30% too narrow, by our tests."], "caution": "Some of these results are doubtful; see the notes after them.", "values": {"mean_surface_energy_J_per_m2": null, "ionisation_energy_eV": null, "electron_affinity_eV": null}, "structure": {"cell": {"a": 10.881, "c": 7.709}, "sites": [["Cs", "3a", 0.0988, 0.2208, 0], ["Cs", "3a", 0.1099, 0.5548, 0.3496], ["Cs", "3a", 0.4455, 0.2296, 0.3709], ["N", "3a", 0.0963, 0.8981, 0.1346], ["N", "3a", 0.1358, 0.5978, 0.8249], ["N", "3a", 0.4673, 0.2269, 0.9029], ["O", "3a", 0.0132, 0.2347, 0.4285], ["O", "3a", 0.0687, 0.8173, 0.2617], ["O", "3a", 0.0761, 0.4678, 0.7979], ["O", "3a", 0.1018, 0.6475, 0.9511], ["O", "3a", 0.1099, 0.1059, 0.3773], ["O", "3a", 0.2326, 0.6825, 0.7237], ["O", "3a", 0.4221, 0.3088, 0.9417], ["O", "3a", 0.4228, 0.1488, 0.7724], ["O", "3a", 0.5601, 0.2232, -0.0025]], "relaxed_in": "r²SCAN", "starting_structure": "a calculated one from the Materials Project", "slab": {"atoms": 135, "thickness_A": 17.9, "surface_cell": {"a": 10.88, "b": 13.33, "gamma": 65.9}}}, "ground_state": {"method": "r²SCAN", "program": "dft", "energy_above_hull_meV_per_atom": 0, "magnetic_order": "none"}, "notes_on_the_results": {"notes": ["As cut, the slab has an electric field inside, from a polar cut or from charge that passes between its sides, and it wasn't relaxed. Another termination of this face needn't have one. Such a field tilts a slab's levels, and makes its energy depend on its thickness. So its figures are unreliable, and none is given as a value."], "on_the_method": {"known_error": "None applies, since it gives no value."}}, "run_times": {"this_property": ["The learned potential PET-OMat, first guess at the structure, which DFT may not use (45 atoms): 14 s on 4 vCPUs (Intel Xeon).", "The learned potential PET-OMat, screening and relaxations of candidate slabs, 5 runs: from 4.2 min (at most 128 atoms, 1 face) to 16 min (at most 200 atoms, 10 faces) on 16 vCPUs, summing to 41 min.", "r²SCAN single point, 28 runs: from 14 s (45 atoms, 18 k-points) to 12 min (135 atoms, 25 k-points, cell with vacuum) on 16 vCPUs, summing to 61 min.", "r²SCAN single point (45 atoms, 16 k-points): 48 s on 4 vCPUs (Intel Xeon).", "r²SCAN relaxation in a fixed cell, 8 runs (cell with vacuum): from 77 s (135 atoms, 3 k-points, 6 steps) to 3.0 min (90 atoms, 6 k-points, 10 steps) on 16 vCPUs, summing to 14 min.", "r²SCAN single point with band energies, 4 runs (135 atoms, 6 k-points, cell with vacuum): from 2.3 min (bands at 11 k-points) to 3.9 min (bands at 17 k-points) on 16 vCPUs, summing to 13 min.", "r²SCAN single point with band energies (45 atoms, 9 k-points, bands at 1 k-point): 29 s on 4 vCPUs (Intel Xeon).", "HSE06 single point with band energies (45 atoms, 9 k-points, bands at 2 k-points): 64 s on 16 vCPUs (Intel Xeon).", "HSE06 single point, 4 runs (90 atoms, cell with vacuum): from 1.9 min (4 k-points) to 4.4 min (2 k-points) on 16 vCPUs, summing to 12 min.", "Together these used 38 vCPU-hours.", "These runs were for 8 cuts of its faces together."]}}